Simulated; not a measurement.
{"formula": "Sr3GeO", "space_group": "Pnma", "property": "point defect", "of": {"defect": "interstitial O"}, "method": {"name": "DD-RSH-CAM supercell at one k-point, with the atoms held where r²SCAN+rVV10 left them after a search in PBEsol, and corrected for its size", "program": "VASP 6.6.1, with our DFT code for the band gap and the permittivities, and pydefect 0.10.1 for the correction", "known_error": "This sort of defect wasn't checked systematically, but donors' levels deeper than 0.1 eV were 0.4 eV from measured ones on average, and anion vacancies' 0.2 eV."}, "notes": ["Charges from 0 to −2 were calculated, in a supercell of 60 atoms whose images lie 10.1 Å apart. There, at one mean-value k-point, away from Γ, VASP relaxed nine defect structures with PBEsol, and then, with r²SCAN+rVV10, the best at each charge that the defect held. A relaxation stops, often at its first step in the second functional, once it is predicted to gain under 4 meV more in the first or 8 meV in the second, and that gain is counted. One that runs out of steps may have up to 50 meV left. The size correction (after Kumagai and Oba) uses a static permittivity of 25 to 28 by axis.", "VASP then ran DD-RSH-CAM on four of the defect's structures and on the perfect cell, with the atoms held. Those are the states that were stable in r²SCAN or might become so, and the hybrid hasn't tested any other charge. The valence-band top is the perfect cell's highest level, moved by r²SCAN's step from its k-point to the true top, and the gap of 0.7 eV is DD-RSH-CAM's by our DFT code. DD-RSH-CAM's share of exact exchange falls from 100% at short range to 9% at long range, which is the inverse of the crystal's electronic permittivity, and is half way between at 0.4 Å.", "Only its likeliest places were calculated, so a lower one may have been missed. Only the nearest neighbours are listed, so longer bonds may be left out.", "In our tests on nine oxides of Zn, Cd or main-group metals, DD-RSH-CAM's gap was always wider than the measured one, by 0.7 eV on average. So this gap may be too wide, and levels may lie nearer one edge or both than is given."], "caution": "Some of these results are doubtful; see the notes after them.", "structure": {"cell": {"a": 7.109, "b": 10.06, "c": 7.109}, "sites": [["Sr", "4c", 0.0073, 0.25, 0.0575], ["Sr", "8d", 0.2234, 0.0298, 0.7231], ["Ge", "4c", 0.4804, 0.25, -0.0045], ["O", "4a", 0, 0, 0]], "relaxed_in": "r²SCAN+rVV10", "starting_structure": "a measured one from the Crystallography Open Database"}, "values": {"host_band_gap_eV": 0.66, "stable_charges": [0], "further_charges_may_be_stable": true, "transition_levels": []}, "ground_state": {"method": "r²SCAN+rVV10", "program": "our DFT code", "energy_above_hull_meV_per_atom": 0, "magnetic_order": "none"}, "notes_on_the_results": {"notes": ["The defect is neutral at every Fermi level, with no level found in the gap. No positive state was found to be stable in the gap. No negative state was found to be stable in the gap (though the crossing (0/−1) lies only 0.38 eV inside the conduction band).", "Counting from the valence-band top, the study from r²SCAN+rVV10's energies, in HSE06's gap of 0.7 eV, has no level in the gap.", "At a charge of 0, it has 1 Ge at 1.97 Å.", "At a charge of 0 at least one starting structure didn't settle, or rearranged the whole cell, and is left out. No run was made at a positive charge, since the search stops where PBEsol shows no level of the defect's own for more holes, so such a state isn't ruled out.", "The remaining notes are on the crystal's structure and ground state.", "At its size, the gap in r²SCAN+rVV10 is typically 20 to 40% too narrow, by our tests, and can be under half the real one."]}, "run_times": {"this_property": ["Our DFT code, r²SCAN DFPT permittivity and Born charges with their ground state (20 atoms, 72 k-points, 576-point k-mesh for the density and further k-points of its own for the field's response): 2.1 min on 32 vCPUs (AMD EPYC).", "Our DFT code, r²SCAN DFPT permittivity and Born charges with their ground state (20 atoms, 294 k-points, further k-points of its own for the field's response): 8.3 min on 16 vCPUs (AMD EPYC).", "Our DFT code, RPA@r²SCAN dielectric matrix at one q-point with its ground state (20 atoms, 2 k-points, 2,121 empty bands, 100 eV screening cutoff): 1.9 min on 16 vCPUs (AMD EPYC).", "Our DFT code, DD-RSH-CAM single point (20 atoms, 32 k-points): 2.1 min on 32 vCPUs (AMD EPYC).", "Our DFT code, r²SCAN single point, 2 runs (20 atoms): 15 s (24 k-points) and 24 s (72 k-points) on 4 vCPUs (AMD EPYC).", "Our DFT code, r²SCAN single point with band energies (20 atoms, 54 k-points, bands at 74 k-points): 22 s on 16 vCPUs (AMD EPYC).", "Our DFT code, r²SCAN single point with band energies, 2 runs (20 atoms): 18 s (32 k-points, bands at 4 k-points) and 21 s (54 k-points, bands at 5 k-points) on 4 vCPUs (AMD EPYC).", "Our DFT code, HSE06 single point (20 atoms, 32 k-points): 92 s on 32 vCPUs (AMD EPYC).", "Our DFT code, r²SCAN DFPT Γ-point phonons, permittivity and Born charges with their ground state (20 atoms, 72 k-points): 42 min on 16 vCPUs (AMD EPYC).", "pydefect, finite-size charge corrections, 15 runs: 2 to 5 s each on 4 vCPUs, summing to 46 s.", "Its runs, timed or not, include those on the perfect crystal, and the semilocal search for the defect's structures."]}}